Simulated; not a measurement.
{"formula": "BaLaCuO2(BO3)", "space_group": "P4bm", "property": "relaxed structure and formation energy", "method": {"name": "r²SCAN", "program": "dft", "known_error": "On oxides and halides in our tests, it missed measured formation enthalpies by 0.07 eV per atom and volumes by 1% on average. Its competing phases and elements may have used any of our builds. Put on one zero, their energies agreed within 0.13 meV per atom in nine of ten, but about one magnetic run in fifty ended in another state."}, "notes": ["The hull is built from a list of measured and predicted phases of these elements, in the same method. Most of those were relaxed by a learned potential and then loosely by DFT, which in a few left the potential's cell as it was.", "In our tests the cohesive energies of 22 transition metals missed by 0.4 eV per atom on average, and a compound carries its elements' errors in proportion.", "A label such as O1 counts that element's sites, in the structure's order.", "Our list of phases has no other structure of this formula, so none was compared.", "r²SCAN can choose the wrong magnetic order, or give one to a crystal that really has none."], "caution": "Some of these results are doubtful; see the notes after them.", "structure": {"cell": {"a": 5.564, "c": 7.543}, "sites": [["Ba", "2a", 0, 0, 0], ["La", "2a", 0, 0, 0.4951], ["Cu", "2b", 0.5, 0, 0.2656], ["B", "2b", 0.5, 0, 0.7666], ["O", "2b", 0.5, 0, 0.9502], ["O", "4c", 0.1541, 0.6541, 0.6791], ["O", "4c", 0.2519, 0.7519, 0.284]], "relaxed_in": "r²SCAN", "before_relaxation": {"source": "a measured one from the Crystallography Open Database", "space_group": "P4bm", "cell": {"a": 5.574, "c": 7.505}, "sites": [["Ba", "2a", 0, 0, 0], ["La", "2a", 0, 0, 0.498], ["Cu", "2b", 0.5, 0, 0.229], ["B", "2b", 0.5, 0, 0.768], ["O", "2b", 0.5, 0, 0.958], ["O", "4c", 0.15, 0.65, 0.664], ["O", "4c", 0.245, 0.745, 0.268]]}}, "values": {"formation_energy_eV_per_atom": -2.728, "energy_above_hull_meV_per_atom": 0, "cohesive_energy_eV_per_atom": 6.09, "band_gap_eV": 0.54, "gap_is_direct": false, "least_direct_gap_eV": 1.25, "density_g_per_cm3": 6.12, "volume_Å3_per_atom": 12.97, "magnetic_order": "antiferromagnetic", "kind_of_order_is_decided_in_this_method": true, "net_moment_μB_per_formula_unit": 0.0, "dimensions_of_bonding": 3, "is_polar": true, "nearest_neighbours_Å": {"B–O": 1.38, "Cu–O": 1.96, "La–O": 2.52, "Ba–O": 2.81}, "neighbours": {"Ba": "12 O (4 at 2.81, 4 at 2.91 and 4 at 3.21 Å) [distorted BaO₁₂ cuboctahedron]", "La": "8 O (4 at 2.52 and 4 at 2.53 Å)", "Cu": "5 O (2 at 1.96, 2 at 1.99 and 1 at 2.38 Å) [CuO₅ square pyramid]", "B": "3 O (2 at 1.38 and 1 at 1.39 Å)", "O1": "1 B at 1.39 Å, 1 Cu at 2.38 Å (B–O–Cu 180°) and 4 Ba at 2.81 Å", "O2": "1 B at 1.38 Å, 2 La at 2.52 Å and 2 Ba at 3.21 Å", "O3": "2 Cu at 1.96 and 1.99 Å (172° apart), 2 La at 2.53 Å and 2 Ba at 2.91 Å"}, "shortest_distances_of_other_pairs_Å": {"La–Cu": 3.28, "Ba–B": 3.29, "Ba–Cu": 3.43, "Ba–La": 3.73, "Ba–Ba": 3.93, "La–La": 3.93, "Cu–Cu": 3.93}, "lowest_mixture_of_other_formulas": [{"formula": "Ba3(BO3)2", "space_group": "C2/c", "share_of_atoms": 0.407, "formation_energy_eV_per_atom": -3.026, "structure_is_from": "our own calculations"}, {"formula": "La2CuO4", "space_group": "I4/mmm", "share_of_atoms": 0.259, "formation_energy_eV_per_atom": -2.874, "structure_is_from": "the Materials Project"}, {"formula": "LaBO3", "space_group": "Pnma", "share_of_atoms": 0.185, "formation_energy_eV_per_atom": -3.343, "structure_is_from": "the Materials Project"}, {"formula": "CuO", "space_group": "C2/c", "share_of_atoms": 0.148, "formation_energy_eV_per_atom": -0.771, "structure_is_from": "the Materials Project"}], "energy_above_that_mixture_meV_per_atom": -16}, "measured": ["Measured at an unlisted temperature: a = 5.574 Å and c = 7.505 Å (Norrestam et al., Acta Crystallographica B, 1994; COD 2101216). The relaxed volume is 0.1% larger. In the measured cell, the relaxed fractional coordinates put every atom within 0.21 Å of its measured place. One Ba atom's 4 nearest Cu in the measured crystal lie at a mean of 3.27 Å, and in the relaxed one the same atoms lie at a mean of 3.43 Å. Either the calculation or the measurement may be at fault, since published coordinates are often much less sure than the cell.", "Measured: volume 12.96 Å³/atom (diffraction)."], "notes_on_the_results": {"notes": ["DFT reaches this structure both by itself and after a learned potential has taken the relaxation's first steps. No distortion of lower symmetry was looked for, except any that an order of spins or orbitals brings, so the crystal may be unstable against one.", "Through its 12 O, Ba shares faces with 4 Ba, 2 La and 4 Cu, edges with 4 B, and corners with 4 Ba and 8 La. Through its 8 O, La shares faces with 2 Ba, edges with 4 La and 4 Cu, and corners with 8 Ba and 4 B. Through its 5 O, Cu shares faces with 4 Ba, edges with 4 La, and corners with 4 Cu (Cu–O–Cu 172°) and 1 B. Through its 3 O, B shares edges with 4 Ba, and corners with 4 La and 1 Cu.", "The formation energy is relative to bcc Ba, double hcp La, fcc Cu, α-rhombohedral B and O₂ molecules.", "The relaxed crystal is itself among the listed phases, one from the Materials Project, and the Materials Project or the COD lists a sample in its space group.", "The band gap is indirect, from X to M. The least direct gap lies at A.", "Without a U, the gap in r²SCAN of a compound with moments on an open d shell can be several times too narrow."]}, "run_times": {"relaxation_and_ground_state": ["r²SCAN single point, 14 runs (18 atoms): from 19 s (108 k-points, light settings) to 71 s (180 k-points, spin-polarised, light settings) on 4 vCPUs, summing to 9.9 min.", "r²SCAN single point, 11 runs (spin-polarised): from 17 s (36 atoms, 54 k-points, light settings) to 36 s (18 atoms, 392 k-points) on 16 vCPUs (AMD EPYC), summing to 5.0 min.", "r²SCAN relaxation, 8 runs (18 atoms, spin-polarised): from 15 s (72 k-points, 5 steps) to 35 s (245 k-points, 5 steps) on 16 vCPUs (AMD EPYC), summing to 3.4 min.", "r²SCAN single point with band energies, 2 runs (18 atoms, 245 k-points, spin-polarised): 31 s (bands at 36 k-points) and 40 s (bands at 121 k-points) on 16 vCPUs (AMD EPYC).", "Together these used 3.2 vCPU-hours."]}}